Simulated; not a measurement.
{"formula": "TiTa2Nb", "space_group": "F-43m", "property": "plasma frequency and Fermi velocity", "method": {"name": "r²SCAN", "program": "The DFT code and BoltzTraP2 26.3.1", "known_error": "In our tests on 28 metals, its plasma frequencies missed the measured ones by 13% in the median and were mostly too high, most of all in the magnets Fe and FeSn, at 1.7 and 2.6 times the measured."}, "notes": ["BoltzTraP2 interpolated the bands from 104 irreducible k-points. The sums over the Fermi surface are at 300 K, without spin–orbit coupling. The plasma frequency is Drude's, unscreened. All electrons are taken to have one mean free path λ, which isn't calculated. Correlations that make electrons heavier are left out.", "These are the figures of the magnetic order that is given, and can change much with that order.", "The remaining notes are on the crystal's structure and ground state.", "r²SCAN can give a metal moments that are too large, or that the real one lacks, and can choose the wrong order."], "structure": {"cell": {"a": 6.587}, "sites": [["Ti", "4a", 0, 0, 0], ["Ta", "4b", 0.5, 0.5, 0.5], ["Ta", "4c", 0.25, 0.25, 0.25], ["Nb", "4d", 0.75, 0.75, 0.75]], "relaxed_in": "r²SCAN", "starting_structure": "a calculated one from the Open Quantum Materials Database"}, "values": {"plasma_frequency_eV": 7.04, "rms_fermi_velocity_1e5_m_per_s": 4.89, "resistivity_times_mean_free_path_1e-16_ohm_m2": 5.17, "spin_polarisation_of_current_percent": 17}, "ground_state": {"method": "r²SCAN", "program": "dft", "energy_above_hull_meV_per_atom": 59, "magnetic_order": "ferromagnetic"}, "notes_on_the_results": {"notes": ["The mean plasma frequency is 5.39 eV for the majority spin and 4.53 eV for the minority spin, which add in squares. In these sums the two spins have 0.72 and 0.70 states per eV and atom, with root-mean-square velocities of 5.26 and 4.48 × 10⁵ m/s. With one relaxation time, the current's spin polarisation is 17%, in favour of the majority spin."]}, "run_times": {"this_property": ["r²SCAN single point with band energies, 2 runs (4 atoms, 16×16×16 k-mesh, spin-polarised): 24 s (bands at 45 k-points) and 32 s (bands at 104 k-points) on 4 vCPUs (AMD EPYC).", "r²SCAN single point with band energies (4 atoms, 16×16×16 k-mesh, bands at 320 k-points, spin-polarised): 16 s on 16 vCPUs (AMD EPYC).", "BoltzTraP2, band interpolation and Boltzmann transport, 2 runs (4 atoms): 14 s (10 bands, 104 irreducible k-points) and 15 s (11 bands, 45 irreducible k-points) on 4 vCPUs (AMD EPYC).", "Together these used 9.9 vCPU-minutes."]}}